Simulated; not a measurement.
{"material": "Sn on GaP(110)", "family": "semiconductors under one contact", "design": {"semiconductor": "GaP", "face": "(110)", "contact": "Sn"}, "name": "Sn on GaP(110)", "semiconductor": "GaP", "semiconductor_face": "(110)", "contact": "Sn", "contact_structure": "white tin", "contact_space_group": "I4_1/amd", "spin": "none, so any magnetic order is left out", "terminating_element": null, "segregated_element": null, "method": "Periodic cells of alternating semiconductor and contact, each with two interfaces and its own orientation of the contact, which takes the strain. The learned potential PET-MAD chose each cell's endings and arrangement. Our DFT code then relaxed all but the semiconductor's middle in r²SCAN (PAW, 480 eV). A barrier joins r²SCAN's Fermi level to the bulk's HSE06 band edges through the electrostatic potential in that middle, with spin–orbit coupling in the valence edge. It and the interface energy are means of the cell's two interfaces. The interface energy is against the bulk semiconductor and the strained contact, whose strain energy is the learned potential's, at the chemical potentials given, which are in the middle of any range that is left free, and against the pure element for any added atoms. That with no reservoir has each cell at the potentials that favour it least, of those that the two crystals allow. A relaxation has settled once its forces are under 0.12 eV/Å and the next step promises under 0.03 eV, or once they are under 0.35 eV/Å and two steps have gained under 0.03 eV.", "check_against_measurements": {"summary": "The calculated electron barriers were compared with 84 published values, for cleanly laid metals and a few silicides on 16 semiconductors, and their difference between two semiconductors under one contact was 0.42 eV off (root mean square), or 0.38 eV without two partly finished cases. Diamond, SiC, GaN and ZnO were then set aside, as their barriers had been 0.6 to 1.2 eV off in separate checks of changing the contact, and on the other eleven it was 0.30 eV off, against 0.58 eV for predicting none, with barriers that were 0.16 eV too low on average, and nearly 0.4 eV on ZnS, ZnTe and CdTe. The difference between two contacts on one III–V crystal was worse than predicting none, and so was that between two nitrides or other such compounds on Si or Ge. On Ge, counting a later comparison, six of the seven contacts that were calculated under 0.35 eV measure 0.49 to 0.60. The ordered alloys, InAs, GaSb, AlSb, AlP, BP, BAs, BeTe, CdSe, the polar faces of CdS, compound contacts on any of these but Si and Ge, hole barriers, interface energies and the effect of changing the face are unchecked.", "properties": {"electron barrier": {"bar": "missed, with an error in a change of 0.42 eV, against a bar of 0.40 and 1.50 for predicting no change, once two partly finished cases are counted", "least_change_taken_as_resolved": "0.45 eV"}}, "failed": {"a barrier's change between two contacts on one III–V crystal": "an error in a change of 0.22 eV, against a bar of 0.40 and 0.17 for predicting no change", "a barrier's change between two nitrides or other such compounds on Si or Ge": "an error in a change of 0.36 eV, against a bar of 0.40 and 0.26 for predicting no change"}}, "notes": ["every interface is clean and at 0 K; the search lets the outer 3 to 4 Å of each crystal mix, which for a reactive metal can take up most or all of the contact, as that may be only 11 Å thick", "the search is short and can miss the lowest arrangement, and the barriers have no image lowering or band bending", "the k-mesh is shifted to leave out the zone's centre, so states at a band's very edge aren't sampled; a negative barrier means that the Fermi level lies in the band, and its size is rough", "VASP supplied the band edges' small steps from the k-mesh to the true extrema, and the spin–orbit shift"], "caution": "Some of these results are doubtful; see the notes after them.", "electron_barrier_eV": 1.34, "hole_barrier_eV": 0.89, "hse06_band_gap_eV": 2.23, "interface_energy_J_per_m2": 0.6, "interface_energy_with_no_reservoir_J_per_m2": 0.7, "values_are": "means over the cells", "cells_without_a_result": 0, "barrier_standard_error_eV": 0.07, "barrier_standard_error_is": "from the 0.14 eV by which such a contact's cells usually scatter", "chemical_potentials_against_the_elements_eV": {"Ga": -0.53, "P": -0.53, "Sn": 0.0}, "cells": [{"contact_face": "(211)", "contact_strains_percent": [6.2, -2.9], "area_angstrom2": 84.0, "formula": "Ga54P57Sn42", "electron_barrier_eV": 1.3, "hole_barrier_eV": 0.93, "interface_energy_J_per_m2": 0.6, "rough_electron_barriers_at_the_semiconductors_upper_and_lower_faces_from_the_field_in_its_middle_eV": [1.23, 1.37], "k_mesh": [4, 2, 1], "largest_force_eV_per_angstrom": 0.042, "relaxation_settled": true, "thickest_mixed_layer_angstrom": 1.5, "contact_atoms": 42, "contact_atoms_over_3.6_angstrom_from_the_semiconductors": 29, "structure_from_the_learned_potential": {"lattice_angstrom": [[-3.854, 5.45, 0.0], [-11.561, -5.45, 0.0], [3.607, 5.962, 41.968]], "species": ["Sn", "Sn", "Sn", "Sn", "Sn", "Sn", "Sn", "Sn", "Sn", "Sn", "Sn", "Sn", "P", "P", "P", "Ga", "Ga", "P", "Ga", "Ga", "Ga", "Ga", "P", "P", "Ga", "Ga", "P", "P", "P", "P", "P", "P", "Ga", "Ga", "Ga", "Ga", "Ga", "Ga", "Ga", "Ga", "P", "P", "P", "P", "Ga", "P", "Ga", "P", "Ga", "P", "Ga", "P", "Ga", "P", "Ga", "P", "Ga", "P", "Ga", "P", "Ga", "P", "Ga", "P", "Ga", "P", "Ga", "P", "Ga", "P", "Ga", "P", "Ga", "P", "Ga", "P", "Ga", "P", "Ga", "P", "Ga", "P", "Ga", "P", "Ga", "P", "Ga", "P", "Ga", "P", "Ga", "P", "Ga", "P", "Ga", "P", "Ga", "P", "Ga", "P", "P", "P", "P", "P", "Ga", "Ga", "Ga", "Ga", "Ga", "Ga", "P", "Ga", "Ga", "P", "P", "P", "P", "Ga", "P", "Ga", "P", "P", "Sn", "Sn", "Sn", "Sn", "P", "Sn", "Sn", "Sn", "Sn", "Sn", "Sn", "Sn", "Sn", "Sn", "Sn", "Sn", "Sn", "Sn", "Sn", "Sn", "Sn", "Sn", "Sn", "Sn", "Sn", "Sn", "Sn", "Sn", "Sn", "Sn", "Sn"], "cartesian_positions_angstrom": [[-9.375, 0.772, -17.999], [-3.221, -0.737, -18.594], [-4.131, 4.742, -18.523], [-12.143, -2.939, -17.865], [-6.404, 0.263, -17.78], [-9.302, -3.4, -17.883], [-3.924, -1.186, -15.839], [-5.73, 2.301, -15.815], [-9.957, 2.456, -15.698], [-3.702, 4.278, -15.753], [-12.659, -2.055, -15.185], [-8.806, -2.096, -15.303], [-1.868, 1.551, -13.478], [-9.527, -3.952, -13.508], [-9.683, 1.202, -13.48], [-3.799, 0.115, -13.553], [-3.826, 5.649, -13.512], [-5.865, 1.251, -13.498], [-11.663, -0.123, -13.42], [-7.794, -0.18, -13.482], [-5.781, 2.746, -11.627], [-9.614, 2.692, -11.605], [-3.838, -1.338, -11.65], [-3.85, 4.148, -11.63], [-1.931, 2.771, -11.485], [-9.609, -2.745, -11.497], [-7.683, -1.407, -11.494], [-11.543, -1.384, -11.455], [-5.759, 1.388, -9.674], [-1.94, 1.358, -9.615], [-9.602, 1.372, -9.64], [-9.632, -4.111, -9.598], [-3.856, -0.01, -9.666], [-3.866, 5.446, -9.643], [-7.674, 0.017, -9.612], [-11.535, 0.018, -9.58], [-5.772, 2.73, -7.72], [-1.928, 2.729, -7.693], [-9.62, 2.732, -7.708], [-9.628, -2.722, -7.691], [-3.847, -1.357, -7.727], [-3.853, 4.091, -7.713], [-7.695, -1.361, -7.703], [-11.553, -1.365, -7.681], [-11.554, 0.004, -5.767], [-1.926, 1.36, -5.776], [-7.702, 0.002, -5.775], [-9.629, -4.09, -5.773], [-3.852, -0.0, -5.785], [-9.628, 1.364, -5.784], [0.002, 0.002, -5.779], [-5.778, 1.365, -5.792], [-5.781, -2.725, -3.854], [-11.561, -1.362, -3.854], [-5.781, 2.725, -3.854], [-7.708, -1.362, -3.854], [-1.927, 2.725, -3.854], [-3.854, -1.362, -3.854], [-9.634, -2.725, -3.854], [-3.854, 4.088, -3.854], [-3.854, 0.0, -1.927], [-9.634, 1.362, -1.927], [0.0, 0.0, -1.927], [-5.781, 1.362, -1.927], [-11.561, 0.0, -1.927], [-1.927, 1.362, -1.927], [-7.708, 0.0, -1.927], [-9.634, -4.088, -1.927], [-1.927, 2.725, 0.0], [-3.854, -1.362, 0.0], [-9.634, -2.725, 0.0], [-3.854, 4.088, 0.0], [-5.781, -2.725, 0.0], [-11.561, -1.362, 0.0], [-5.781, 2.725, 0.0], [-7.708, -1.362, 0.0], [-11.561, 0.0, 1.927], [-1.927, 1.362, 1.927], [-7.708, 0.0, 1.927], [-9.634, -4.088, 1.927], [-3.854, 0.0, 1.927], [-9.634, 1.362, 1.927], [0.0, 0.0, 1.927], [-5.781, 1.362, 1.927], [-5.781, -2.725, 3.854], [-11.561, -1.362, 3.854], [-5.781, 2.725, 3.854], [-7.708, -1.362, 3.854], [-1.927, 2.725, 3.854], [-3.854, -1.362, 3.854], [-9.634, -2.725, 3.854], [-3.854, 4.088, 3.854], [-3.851, -0.001, 5.778], [-9.64, 1.356, 5.765], [-0.004, -0.004, 5.787], [-5.78, 1.355, 5.773], [-11.568, -0.008, 5.781], [-1.932, 1.361, 5.794], [-7.712, 0.004, 5.763], [-9.638, -4.097, 5.785], [-7.716, -1.37, 7.677], [-11.578, -1.4, 7.699], [-3.838, -1.363, 7.714], [-3.87, 4.085, 7.729], [-9.632, 2.748, 7.657], [-1.952, 2.714, 7.728], [-5.776, 2.712, 7.691], [-9.639, -2.737, 7.714], [-11.578, -0.017, 9.583], [-7.725, 0.013, 9.57], [-9.66, 1.342, 9.534], [-3.868, 5.448, 9.659], [-3.854, -0.036, 9.67], [-5.767, 1.334, 9.609], [-9.651, -4.1, 9.651], [-1.944, 1.394, 9.713], [-7.713, -1.368, 11.466], [-9.749, 2.622, 11.481], [-3.927, -1.531, 11.555], [-5.757, 2.699, 11.504], [-11.416, -1.135, 11.664], [-3.977, 4.243, 11.717], [-1.874, 2.71, 11.995], [-9.62, -3.042, 12.04], [-10.751, 0.842, 13.326], [-7.935, 0.064, 13.556], [-5.74, 1.412, 13.485], [-0.956, 0.434, 13.778], [-3.806, -0.298, 13.8], [-14.338, 0.84, 16.029], [-5.258, 2.985, 15.563], [-7.464, -1.142, 16.094], [-4.574, -1.718, 16.215], [-11.408, 0.347, 16.144], [-2.522, 2.038, 16.344], [-2.538, -0.417, 18.028], [-8.877, 1.121, 17.565], [-11.576, -2.284, 17.576], [-8.56, -2.848, 18.15], [-3.353, 4.387, 18.184], [-5.697, 0.866, 17.668], [-3.841, 1.903, 19.979], [-6.172, -2.145, 19.85], [-12.799, 0.162, 19.947], [-9.824, -0.54, 19.938], [-0.739, 1.429, 20.096], [-7.168, 3.607, 20.512], [-4.707, 4.419, 22.038], [-7.034, 0.594, 20.824], [-10.033, -2.972, 21.813], [-10.962, 2.546, 22.499], [-13.328, -1.862, 22.14], [-4.405, 0.212, 22.748]]}, "structure_relaxed_in_r2scan": {"lattice_angstrom": [[-3.854, 5.45, 0.0], [-11.561, -5.45, 0.0], [3.619, 5.943, 42.096]], "species": ["Sn", "Sn", "Sn", "Sn", "Sn", "Sn", "Sn", "Sn", "Sn", "Sn", "Sn", "Sn", "P", "P", "P", "Ga", "Ga", "P", "Ga", "Ga", "Ga", "Ga", "P", "P", "Ga", "Ga", "P", "P", "P", "P", "P", "P", "Ga", "Ga", "Ga", "Ga", "Ga", "Ga", "Ga", "Ga", "P", "P", "P", "P", "Ga", "P", "Ga", "P", "Ga", "P", "Ga", "P", "Ga", "P", "Ga", "P", "Ga", "P", "Ga", "P", "Ga", "P", "Ga", "P", "Ga", "P", "Ga", "P", "Ga", "P", "Ga", "P", "Ga", "P", "Ga", "P", "Ga", "P", "Ga", "P", "Ga", "P", "Ga", "P", "Ga", "P", "Ga", "P", "Ga", "P", "Ga", "P", "Ga", "P", "Ga", "P", "Ga", "P", "Ga", "P", "P", "P", "P", "P", "Ga", "Ga", "Ga", "Ga", "Ga", "Ga", "P", "Ga", "Ga", "P", "P", "P", "P", "Ga", "P", "Ga", "P", "P", "Sn", "Sn", "Sn", "Sn", "P", "Sn", "Sn", "Sn", "Sn", "Sn", "Sn", "Sn", "Sn", "Sn", "Sn", "Sn", "Sn", "Sn", "Sn", "Sn", "Sn", "Sn", "Sn", "Sn", "Sn", "Sn", "Sn", "Sn", "Sn", "Sn", "Sn"], "cartesian_positions_angstrom": [[-9.364, 0.733, -17.934], [-3.205, -0.696, -18.615], [-4.123, 4.925, -18.472], [-12.175, -2.893, -17.857], [-6.375, 0.269, -17.869], [-9.306, -3.402, -17.958], [-3.911, -1.181, -15.872], [-5.734, 2.266, -15.82], [-9.972, 2.463, -15.69], [-3.677, 4.227, -15.746], [-12.616, -2.073, -15.155], [-8.854, -2.114, -15.308], [-1.874, 1.537, -13.48], [-9.554, -3.965, -13.515], [-9.687, 1.203, -13.482], [-3.786, 0.093, -13.561], [-3.848, 5.618, -13.519], [-5.851, 1.225, -13.495], [-11.671, -0.117, -13.429], [-7.795, -0.18, -13.49], [-5.779, 2.735, -11.633], [-9.618, 2.694, -11.606], [-3.836, -1.35, -11.65], [-3.849, 4.136, -11.624], [-1.93, 2.759, -11.492], [-9.619, -2.747, -11.509], [-7.692, -1.408, -11.504], [-11.549, -1.379, -11.456], [-5.761, 1.379, -9.678], [-1.945, 1.351, -9.616], [-9.607, 1.371, -9.64], [-9.642, -4.112, -9.605], [-3.859, -0.023, -9.673], [-3.872, 5.436, -9.649], [-7.68, 0.012, -9.624], [-11.542, 0.018, -9.588], [-5.774, 2.719, -7.725], [-1.931, 2.721, -7.698], [-9.622, 2.726, -7.709], [-9.632, -2.727, -7.699], [-3.848, -1.364, -7.723], [-3.856, 4.086, -7.711], [-7.699, -1.363, -7.705], [-11.558, -1.365, -7.685], [-11.558, 0.001, -5.771], [-1.927, 1.362, -5.774], [-7.703, -0.002, -5.78], [-9.632, -4.088, -5.774], [-3.852, -0.004, -5.789], [-9.631, 1.363, -5.781], [0.001, -0.001, -5.784], [-5.778, 1.364, -5.788], [-5.781, -2.725, -3.854], [-11.561, -1.362, -3.854], [-5.781, 2.725, -3.854], [-7.708, -1.362, -3.854], [-1.927, 2.725, -3.854], [-3.854, -1.362, -3.854], [-9.634, -2.725, -3.854], [-3.854, 4.088, -3.854], [-3.854, 0.0, -1.927], [-9.634, 1.362, -1.927], [0.0, 0.0, -1.927], [-5.781, 1.362, -1.927], [-11.561, 0.0, -1.927], [-1.927, 1.362, -1.927], [-7.708, 0.0, -1.927], [-9.634, -4.088, -1.927], [-1.927, 2.725, 0.0], [-3.854, -1.362, 0.0], [-9.634, -2.725, 0.0], [-3.854, 4.088, 0.0], [-5.781, -2.725, 0.0], [-11.561, -1.362, 0.0], [-5.781, 2.725, 0.0], [-7.708, -1.362, 0.0], [-11.561, 0.0, 1.927], [-1.927, 1.362, 1.927], [-7.708, 0.0, 1.927], [-9.634, -4.088, 1.927], [-3.854, 0.0, 1.927], [-9.634, 1.362, 1.927], [0.0, 0.0, 1.927], [-5.781, 1.362, 1.927], [-5.781, -2.725, 3.854], [-11.561, -1.362, 3.854], [-5.781, 2.725, 3.854], [-7.708, -1.362, 3.854], [-1.927, 2.725, 3.854], [-3.854, -1.362, 3.854], [-9.634, -2.725, 3.854], [-3.854, 4.088, 3.854], [-3.852, 0.002, 5.777], [-9.645, 1.361, 5.762], [-0.01, -0.002, 5.791], [-5.786, 1.36, 5.775], [-11.574, -0.009, 5.783], [-1.937, 1.37, 5.796], [-7.718, 0.005, 5.764], [-9.643, -4.09, 5.784], [-7.723, -1.365, 7.674], [-11.584, -1.394, 7.7], [-3.847, -1.352, 7.712], [-3.877, 4.098, 7.737], [-9.638, 2.752, 7.656], [-1.961, 2.716, 7.744], [-5.782, 2.722, 7.694], [-9.648, -2.736, 7.717], [-11.583, -0.022, 9.594], [-7.74, 0.022, 9.567], [-9.672, 1.349, 9.524], [-3.892, 5.458, 9.679], [-3.861, -0.015, 9.667], [-5.783, 1.345, 9.609], [-9.658, -4.107, 9.634], [-1.952, 1.414, 9.729], [-7.712, -1.366, 11.45], [-9.76, 2.627, 11.472], [-3.94, -1.524, 11.524], [-5.778, 2.706, 11.514], [-11.426, -1.133, 11.673], [-3.994, 4.245, 11.736], [-1.888, 2.716, 12.068], [-9.625, -3.025, 12.013], [-10.685, 0.822, 13.296], [-7.914, -0.02, 13.599], [-5.779, 1.415, 13.489], [-0.944, 0.316, 13.872], [-3.846, -0.278, 13.75], [-14.161, 0.869, 15.996], [-5.201, 2.956, 15.537], [-7.374, -1.259, 16.111], [-4.472, -1.725, 16.209], [-11.262, 0.286, 16.097], [-2.399, 2.156, 16.222], [-2.57, -0.26, 18.029], [-8.746, 1.092, 17.544], [-11.435, -2.311, 17.506], [-8.39, -2.938, 18.262], [-3.324, 4.463, 18.171], [-5.637, 0.872, 17.664], [-3.788, 1.948, 20.016], [-6.131, -2.068, 20.078], [-12.87, 0.106, 20.059], [-9.913, -0.665, 19.849], [-0.709, 1.471, 20.079], [-7.092, 3.521, 20.423], [-4.82, 4.502, 22.123], [-7.297, 0.547, 20.818], [-10.078, -2.912, 21.874], [-11.027, 2.641, 22.702], [-13.377, -1.862, 22.345], [-4.379, 0.212, 22.82]]}}, {"contact_face": "(101)", "contact_strains_percent": [6.7, 0.0], "area_angstrom2": 84.0, "formula": "Ga50P52Sn40", "electron_barrier_eV": 1.4, "hole_barrier_eV": 0.83, "interface_energy_J_per_m2": 0.53, "rough_electron_barriers_at_the_semiconductors_upper_and_lower_faces_from_the_field_in_its_middle_eV": [1.31, 1.49], "k_mesh": [4, 4, 1], "largest_force_eV_per_angstrom": 0.059, "relaxation_settled": true, "thickest_mixed_layer_angstrom": 0.2, "contact_atoms": 40, "contact_atoms_over_3.6_angstrom_from_the_semiconductors": 25, "structure_from_the_learned_potential": {"lattice_angstrom": [[7.707, 5.45, 0.0], [-7.707, 5.45, 0.0], [1.187, -3.618, 39.2]], "species": ["Sn", "Sn", "Sn", "Sn", "Sn", "Sn", "Sn", "Sn", "Sn", "Sn", "Sn", "P", "Sn", "Ga", "Ga", "P", "Ga", "P", "P", "Ga", "P", "P", "P", "P", "P", "Ga", "Ga", "Ga", "Ga", "Ga", "Ga", "Ga", "Ga", "P", "P", "P", "P", "Ga", "P", "Ga", "P", "Ga", "P", "Ga", "P", "Ga", "P", "Ga", "P", "Ga", "P", "Ga", "P", "Ga", "P", "Ga", "P", "Ga", "P", "Ga", "P", "Ga", "P", "Ga", "P", "Ga", "P", "Ga", "P", "Ga", "P", "Ga", "P", "Ga", "P", "Ga", "P", "Ga", "P", "Ga", "P", "Ga", "P", "Ga", "P", "Ga", "P", "Ga", "P", "Ga", "P", "Ga", "P", "P", "P", "P", "P", "Ga", "Ga", "Ga", "Ga", "Ga", "Ga", "Ga", "Ga", "P", "P", "P", "P", "P", "Ga", "P", "Ga", "P", "Sn", "Sn", "Sn", "Sn", "Sn", "Sn", "Sn", "Sn", "Sn", "Sn", "Sn", "Sn", "Sn", "Sn", "Sn", "Sn", "Sn", "Sn", "Sn", "Sn", "Sn", "Sn", "Sn", "Sn", "Sn", "Sn", "Sn", "Sn"], "cartesian_positions_angstrom": [[0.923, 4.019, -17.142], [-0.867, 7.981, -16.828], [5.044, 6.916, -17.041], [-4.72, 5.64, -17.165], [3.033, 2.773, -15.504], [1.913, 8.761, -15.147], [5.544, 7.039, -14.126], [-1.657, 7.088, -14.08], [0.088, 10.731, -13.909], [3.534, 5.071, -13.816], [-3.788, 5.129, -13.833], [-5.663, 6.902, -13.465], [0.946, 6.144, -13.292], [-1.894, 2.82, -11.659], [-1.889, 8.217, -11.626], [0.086, 4.178, -11.613], [1.805, 8.06, -11.537], [0.018, 9.61, -11.553], [3.854, 4.051, -11.5], [1.926, 2.712, -11.464], [-3.927, 3.996, -11.531], [5.805, 6.863, -9.713], [-1.908, 6.795, -9.707], [-5.772, 6.797, -9.579], [1.916, 6.81, -9.554], [3.866, 5.502, -9.634], [-3.853, 5.438, -9.645], [0.0, 10.932, -9.614], [0.017, 5.418, -9.608], [-1.924, 8.156, -7.75], [-1.923, 2.725, -7.727], [1.943, 2.741, -7.682], [1.935, 8.194, -7.668], [3.876, 4.101, -7.723], [-0.008, 9.536, -7.713], [-3.84, 4.094, -7.703], [0.0, 4.078, -7.685], [-3.844, 5.455, -5.775], [1.933, 6.809, -5.764], [-0.004, 0.0, -5.782], [-1.923, 6.819, -5.795], [-0.0, 5.455, -5.772], [-1.927, 1.365, -5.793], [3.864, 5.448, -5.78], [1.932, 1.359, -5.772], [-1.927, 8.175, -3.854], [-3.854, 4.088, -3.854], [1.927, 2.725, -3.854], [0.0, 9.538, -3.854], [1.927, 8.175, -3.854], [0.0, 4.088, -3.854], [-1.927, 2.725, -3.854], [3.854, 4.088, -3.854], [0.0, 0.0, -1.927], [-1.927, 6.812, -1.927], [3.854, 5.45, -1.927], [1.927, 1.362, -1.927], [-3.854, 5.45, -1.927], [1.927, 6.812, -1.927], [0.0, 5.45, -1.927], [-1.927, 1.362, -1.927], [1.927, 2.725, 0.0], [0.0, 9.538, 0.0], [-1.927, 2.725, 0.0], [3.854, 4.088, 0.0], [-1.927, 8.175, 0.0], [-3.854, 4.088, 0.0], [1.927, 8.175, 0.0], [0.0, 4.088, 0.0], [3.854, 5.45, 1.927], [1.927, 1.362, 1.927], [0.0, 5.45, 1.927], [-1.927, 1.362, 1.927], [0.0, 0.0, 1.927], [-1.927, 6.812, 1.927], [-3.854, 5.45, 1.927], [1.927, 6.812, 1.927], [-1.927, 2.725, 3.854], [3.854, 4.088, 3.854], [1.927, 8.175, 3.854], [0.0, 4.088, 3.854], [1.927, 2.725, 3.854], [0.0, 9.538, 3.854], [-1.927, 8.175, 3.854], [-3.854, 4.088, 3.854], [-0.008, 5.452, 5.773], [-1.933, 1.359, 5.792], [-3.857, 5.445, 5.781], [1.923, 6.803, 5.778], [3.854, 5.441, 5.786], [1.928, 1.36, 5.773], [-0.003, 0.007, 5.766], [-1.934, 6.808, 5.781], [-0.01, 4.068, 7.686], [-0.014, 9.536, 7.681], [-3.866, 4.078, 7.716], [3.86, 4.086, 7.727], [1.914, 8.184, 7.689], [1.929, 2.723, 7.694], [-1.941, 2.733, 7.716], [-1.928, 8.157, 7.715], [-0.014, 5.392, 9.619], [-0.023, 10.915, 9.578], [-3.87, 5.403, 9.658], [3.863, 5.464, 9.65], [1.897, 6.775, 9.588], [-5.777, 6.796, 9.599], [-1.944, 6.77, 9.632], [5.775, 6.86, 9.686], [-0.182, 9.55, 11.494], [2.052, 2.685, 11.536], [0.176, 4.082, 11.603], [-2.043, 8.15, 11.539], [3.852, 4.165, 11.61], [1.74, 7.921, 11.867], [-3.892, 4.351, 12.1], [-1.757, 2.445, 12.097], [0.649, 5.778, 13.505], [-5.279, 6.437, 13.582], [7.29, 5.653, 13.541], [-2.039, 6.884, 13.935], [3.666, 5.483, 13.933], [-1.181, 9.142, 15.676], [-3.304, 2.432, 15.865], [-5.205, 6.57, 16.477], [0.595, 4.851, 16.423], [-2.448, 5.278, 16.454], [3.546, 3.886, 16.424], [1.403, 7.804, 16.68], [-0.633, 1.151, 16.797], [3.962, 6.096, 18.414], [-5.757, 4.475, 18.804], [0.128, 3.126, 19.042], [-1.89, 7.511, 18.511], [-2.917, 3.557, 19.382], [2.905, 1.982, 19.683], [0.939, 6.238, 19.382], [6.688, 4.984, 19.402], [3.559, 4.53, 21.167], [1.394, 8.48, 21.386], [-0.557, 1.593, 21.637], [-1.932, 5.94, 21.178]]}, "structure_relaxed_in_r2scan": {"lattice_angstrom": [[7.707, 5.45, 0.0], [-7.707, 5.45, 0.0], [0.985, -3.986, 39.24]], "species": ["Sn", "Sn", "Sn", "Sn", "Sn", "Sn", "Sn", "Sn", "Sn", "Sn", "Sn", "P", "Sn", "Ga", "Ga", "P", "Ga", "P", "P", "Ga", "P", "P", "P", "P", "P", "Ga", "Ga", "Ga", "Ga", "Ga", "Ga", "Ga", "Ga", "P", "P", "P", "P", "Ga", "P", "Ga", "P", "Ga", "P", "Ga", "P", "Ga", "P", "Ga", "P", "Ga", "P", "Ga", "P", "Ga", "P", "Ga", "P", "Ga", "P", "Ga", "P", "Ga", "P", "Ga", "P", "Ga", "P", "Ga", "P", "Ga", "P", "Ga", "P", "Ga", "P", "Ga", "P", "Ga", "P", "Ga", "P", "Ga", "P", "Ga", "P", "Ga", "P", "Ga", "P", "Ga", "P", "Ga", "P", "P", "P", "P", "P", "Ga", "Ga", "Ga", "Ga", "Ga", "Ga", "Ga", "Ga", "P", "P", "P", "P", "P", "Ga", "P", "Ga", "P", "Sn", "Sn", "Sn", "Sn", "Sn", "Sn", "Sn", "Sn", "Sn", "Sn", "Sn", "Sn", "Sn", "Sn", "Sn", "Sn", "Sn", "Sn", "Sn", "Sn", "Sn", "Sn", "Sn", "Sn", "Sn", "Sn", "Sn", "Sn"], "cartesian_positions_angstrom": [[1.219, 4.154, -17.346], [-1.041, 8.168, -16.599], [5.401, 7.044, -16.944], [-4.418, 5.888, -17.366], [3.158, 2.811, -15.464], [1.68, 8.527, -15.267], [5.562, 7.011, -14.066], [-1.733, 6.954, -13.998], [0.097, 10.687, -13.898], [3.522, 5.088, -13.766], [-3.925, 5.045, -13.929], [-5.696, 6.907, -13.513], [0.924, 6.112, -13.279], [-1.915, 2.816, -11.652], [-1.926, 8.186, -11.614], [0.064, 4.159, -11.598], [1.786, 8.033, -11.535], [-0.011, 9.573, -11.547], [3.826, 4.039, -11.471], [1.905, 2.69, -11.487], [-3.96, 3.978, -11.575], [5.782, 6.855, -9.706], [-1.931, 6.782, -9.688], [-5.794, 6.786, -9.591], [1.898, 6.8, -9.543], [3.846, 5.495, -9.621], [-3.876, 5.426, -9.678], [-0.025, 10.923, -9.63], [-0.004, 5.409, -9.603], [-1.942, 8.151, -7.742], [-1.941, 2.721, -7.73], [1.93, 2.731, -7.693], [1.915, 8.194, -7.671], [3.859, 4.095, -7.711], [-0.026, 9.534, -7.717], [-3.859, 4.091, -7.72], [-0.012, 4.069, -7.681], [-3.852, 5.449, -5.786], [1.922, 6.81, -5.765], [-0.014, -0.002, -5.787], [-1.932, 6.815, -5.789], [-0.009, 5.452, -5.774], [-1.935, 1.365, -5.791], [3.853, 5.449, -5.779], [1.924, 1.356, -5.776], [-1.927, 8.175, -3.854], [-3.854, 4.088, -3.854], [1.927, 2.725, -3.854], [0.0, 9.538, -3.854], [1.927, 8.175, -3.854], [0.0, 4.088, -3.854], [-1.927, 2.725, -3.854], [3.854, 4.088, -3.854], [0.0, 0.0, -1.927], [-1.927, 6.812, -1.927], [3.854, 5.45, -1.927], [1.927, 1.362, -1.927], [-3.854, 5.45, -1.927], [1.927, 6.812, -1.927], [0.0, 5.45, -1.927], [-1.927, 1.362, -1.927], [1.927, 2.725, 0.0], [0.0, 9.538, 0.0], [-1.927, 2.725, 0.0], [3.854, 4.088, 0.0], [-1.927, 8.175, 0.0], [-3.854, 4.088, 0.0], [1.927, 8.175, 0.0], [0.0, 4.088, 0.0], [3.854, 5.45, 1.927], [1.927, 1.362, 1.927], [0.0, 5.45, 1.927], [-1.927, 1.362, 1.927], [0.0, 0.0, 1.927], [-1.927, 6.812, 1.927], [-3.854, 5.45, 1.927], [1.927, 6.812, 1.927], [-1.927, 2.725, 3.854], [3.854, 4.088, 3.854], [1.927, 8.175, 3.854], [0.0, 4.088, 3.854], [1.927, 2.725, 3.854], [0.0, 9.538, 3.854], [-1.927, 8.175, 3.854], [-3.854, 4.088, 3.854], [-0.008, 5.459, 5.771], [-1.936, 1.364, 5.79], [-3.859, 5.451, 5.782], [1.923, 6.813, 5.781], [3.851, 5.446, 5.79], [1.926, 1.368, 5.775], [-0.006, 0.011, 5.769], [-1.935, 6.818, 5.783], [-0.01, 4.08, 7.681], [-0.017, 9.55, 7.692], [-3.865, 4.092, 7.714], [3.854, 4.101, 7.739], [1.913, 8.202, 7.69], [1.928, 2.73, 7.7], [-1.942, 2.744, 7.71], [-1.934, 8.174, 7.717], [-0.021, 5.421, 9.601], [-0.02, 10.932, 9.594], [-3.871, 5.406, 9.669], [3.853, 5.488, 9.666], [1.888, 6.8, 9.585], [-5.773, 6.808, 9.604], [-1.954, 6.79, 9.631], [5.772, 6.871, 9.67], [-0.201, 9.586, 11.526], [2.06, 2.692, 11.547], [0.192, 4.106, 11.564], [-2.058, 8.173, 11.539], [3.845, 4.195, 11.634], [1.734, 7.964, 11.856], [-3.886, 4.371, 12.126], [-1.73, 2.497, 12.05], [0.656, 5.79, 13.447], [-5.304, 6.429, 13.582], [7.229, 5.708, 13.569], [-2.0, 6.92, 13.932], [3.72, 5.494, 13.985], [-1.241, 9.158, 15.719], [-3.279, 2.407, 16.159], [-5.117, 6.577, 16.453], [0.647, 4.797, 16.258], [-2.391, 5.291, 16.436], [3.577, 3.904, 16.503], [1.363, 7.752, 16.705], [-0.455, 1.315, 16.802], [3.894, 5.946, 18.641], [-5.73, 4.41, 18.841], [0.151, 3.198, 19.12], [-1.844, 7.413, 18.594], [-2.881, 3.56, 19.324], [2.911, 2.122, 19.707], [0.912, 6.193, 19.283], [6.766, 4.978, 19.218], [3.993, 4.391, 21.342], [1.461, 8.219, 21.363], [-0.453, 1.456, 21.489], [-2.156, 5.868, 21.241]]}}, {"contact_face": "(211)", "contact_strains_percent": [6.2, -2.9], "area_angstrom2": 84.0, "formula": "Ga55P57Sn43", "electron_barrier_eV": 1.37, "hole_barrier_eV": 0.86, "interface_energy_J_per_m2": 0.61, "rough_electron_barriers_at_the_semiconductors_upper_and_lower_faces_from_the_field_in_its_middle_eV": [1.54, 1.21], "k_mesh": [4, 2, 1], "largest_force_eV_per_angstrom": 0.052, "relaxation_settled": true, "thickest_mixed_layer_angstrom": 1.5, "contact_atoms": 43, "contact_atoms_over_3.6_angstrom_from_the_semiconductors": 29, "structure_from_the_learned_potential": {"lattice_angstrom": [[3.854, 5.45, 0.0], [-11.561, 5.45, 0.0], [-3.288, -0.532, 42.744]], "species": ["Sn", "Sn", "Sn", "Sn", "Sn", "Sn", "Sn", "Sn", "Sn", "P", "Sn", "Sn", "Sn", "P", "Ga", "P", "Ga", "Ga", "P", "P", "P", "P", "P", "Ga", "P", "Ga", "Ga", "Ga", "Ga", "Ga", "Ga", "Ga", "P", "P", "P", "P", "Ga", "P", "Ga", "P", "Ga", "P", "Ga", "P", "Ga", "P", "Ga", "P", "Ga", "P", "Ga", "P", "Ga", "P", "Ga", "P", "Ga", "P", "Ga", "P", "Ga", "P", "Ga", "P", "Ga", "P", "Ga", "P", "Ga", "P", "Ga", "P", "Ga", "P", "Ga", "P", "Ga", "P", "Ga", "P", "Ga", "P", "Ga", "P", "Ga", "P", "Ga", "P", "Ga", "P", "Ga", "P", "P", "P", "P", "P", "Ga", "Ga", "Ga", "Ga", "Ga", "Ga", "Ga", "Ga", "P", "P", "P", "P", "P", "P", "Ga", "Ga", "P", "P", "Ga", "Ga", "Ga", "Ga", "P", "Ga", "P", "P", "Ga", "P", "Sn", "Sn", "Sn", "Sn", "Sn", "Sn", "Sn", "Sn", "Sn", "Sn", "Sn", "Sn", "Sn", "Sn", "Sn", "Sn", "Sn", "Sn", "Sn", "Sn", "Sn", "Sn", "Sn", "Sn", "Sn", "Sn", "Sn", "Sn", "Sn", "Sn", "Sn"], "cartesian_positions_angstrom": [[-5.8, 7.534, -16.609], [-3.72, 3.564, -16.416], [2.654, 5.568, -15.942], [-8.177, 4.462, -16.578], [-1.875, 6.74, -16.62], [0.748, 3.211, -15.537], [-0.475, 5.708, -13.773], [-5.592, 6.904, -13.868], [-3.349, 5.105, -13.932], [-9.842, 7.113, -13.544], [-7.933, 5.389, -13.852], [-0.641, 0.701, -13.169], [-1.887, 7.846, -11.959], [-3.716, 3.937, -11.628], [-5.792, 8.264, -11.622], [-7.739, 9.644, -11.561], [-1.758, 2.615, -11.451], [-9.663, 8.311, -11.524], [-0.04, 4.207, -11.567], [-7.71, 4.128, -11.608], [-5.751, 6.833, -9.714], [-9.639, 6.846, -9.655], [-1.944, 6.799, -9.607], [-3.838, 5.395, -9.702], [-1.909, 1.327, -9.52], [-0.01, 5.458, -9.581], [-7.688, 10.893, -9.559], [-7.689, 5.506, -9.666], [-5.752, 8.157, -7.731], [-1.945, 8.196, -7.701], [-9.622, 8.173, -7.697], [-1.927, 2.739, -7.653], [-3.864, 4.087, -7.728], [-7.711, 4.116, -7.743], [-7.679, 9.507, -7.679], [0.006, 4.079, -7.68], [-7.705, 5.453, -5.783], [-5.773, 6.811, -5.794], [-3.856, 5.449, -5.785], [-1.931, 6.813, -5.788], [0.012, -0.002, -5.769], [-9.629, 6.81, -5.779], [0.002, 5.455, -5.768], [-1.923, 1.354, -5.76], [-5.781, 8.175, -3.854], [-7.708, 4.088, -3.854], [-5.781, 2.725, -3.854], [-3.854, 4.088, -3.854], [1.927, 2.725, -3.854], [-7.708, 9.538, -3.854], [-1.927, 2.725, -3.854], [0.0, 4.088, -3.854], [-7.708, 5.45, -1.927], [-5.781, 6.812, -1.927], [-3.854, 5.45, -1.927], [-1.927, 6.812, -1.927], [0.0, 0.0, -1.927], [-9.634, 6.812, -1.927], [0.0, 5.45, -1.927], [-1.927, 1.362, -1.927], [-5.781, 8.175, 0.0], [-7.708, 4.088, 0.0], [-1.927, 8.175, 0.0], [-3.854, 4.088, 0.0], [1.927, 2.725, 0.0], [-7.708, 9.538, 0.0], [-1.927, 2.725, 0.0], [0.0, 4.088, 0.0], [-7.708, 5.45, 1.927], [-5.781, 6.812, 1.927], [-3.854, 5.45, 1.927], [-1.927, 6.812, 1.927], [0.0, 0.0, 1.927], [-9.634, 6.812, 1.927], [0.0, 5.45, 1.927], [-1.927, 1.362, 1.927], [-5.781, 8.175, 3.854], [-7.708, 4.088, 3.854], [-5.781, 2.725, 3.854], [-3.854, 4.088, 3.854], [1.927, 2.725, 3.854], [-7.708, 9.538, 3.854], [-1.927, 2.725, 3.854], [0.0, 4.088, 3.854], [-7.713, 5.459, 5.762], [-5.785, 6.814, 5.779], [-3.86, 5.448, 5.775], [-1.931, 6.801, 5.765], [-0.003, 0.001, 5.783], [-9.64, 6.818, 5.79], [-0.003, 5.444, 5.79], [-1.931, 1.36, 5.794], [-7.713, 4.09, 7.67], [-3.866, 4.071, 7.692], [-0.009, 4.08, 7.729], [-7.711, 9.539, 7.717], [-5.781, 8.18, 7.703], [-1.935, 8.164, 7.678], [-9.644, 8.183, 7.719], [-1.936, 2.713, 7.73], [-7.732, 5.482, 9.563], [-3.866, 5.431, 9.611], [0.0, 5.416, 9.676], [-7.716, 10.898, 9.646], [-1.928, 6.767, 9.576], [-5.79, 6.811, 9.625], [-9.66, 6.838, 9.664], [-1.935, 1.347, 9.677], [-7.713, 4.086, 11.425], [-3.869, 4.047, 11.521], [-1.96, 8.162, 11.444], [-5.778, 8.192, 11.546], [-0.025, 4.096, 11.67], [-7.718, 9.531, 11.58], [-1.937, 2.718, 11.613], [-9.635, 8.168, 11.637], [-3.866, 5.424, 13.413], [-7.589, 5.292, 13.427], [-5.772, 6.781, 13.431], [-0.101, 5.547, 13.578], [-2.055, 6.92, 13.419], [-9.553, 6.689, 13.512], [-7.699, 10.899, 13.493], [-1.944, 1.338, 13.559], [-2.88, 8.784, 15.096], [-0.2, 4.237, 15.907], [-9.579, 7.894, 15.782], [-4.113, 4.113, 15.742], [-5.395, 7.72, 15.816], [-7.423, 9.636, 15.817], [-2.125, 2.176, 16.032], [-3.378, 8.24, 19.164], [-9.414, 6.45, 18.247], [-0.395, 4.908, 18.73], [-4.591, 5.85, 17.93], [-1.887, 1.392, 18.881], [-7.733, 10.061, 18.58], [1.368, 3.089, 20.101], [-0.628, 7.741, 20.273], [-6.954, 5.742, 19.587], [-2.889, 4.834, 20.422], [-6.193, 8.54, 20.596], [-0.574, 1.104, 21.633], [-8.626, 8.882, 22.6], [-3.361, 1.025, 22.81], [-5.976, 4.366, 22.238], [-0.973, 3.907, 22.691], [-3.666, 7.258, 22.091], [-9.191, 5.647, 22.096], [-5.125, 9.913, 24.769], [-0.075, 2.591, 25.221], [-2.489, 5.879, 24.68], [1.886, 5.762, 25.323], [-4.469, 3.375, 24.679], [-6.328, 7.028, 23.511]]}, "structure_relaxed_in_r2scan": {"lattice_angstrom": [[3.854, 5.45, 0.0], [-11.561, 5.45, 0.0], [-3.224, -0.67, 43.06]], "species": ["Sn", "Sn", "Sn", "Sn", "Sn", "Sn", "Sn", "Sn", "Sn", "P", "Sn", "Sn", "Sn", "P", "Ga", "P", "Ga", "Ga", "P", "P", "P", "P", "P", "Ga", "P", "Ga", "Ga", "Ga", "Ga", "Ga", "Ga", "Ga", "P", "P", "P", "P", "Ga", "P", "Ga", "P", "Ga", "P", "Ga", "P", "Ga", "P", "Ga", "P", "Ga", "P", "Ga", "P", "Ga", "P", "Ga", "P", "Ga", "P", "Ga", "P", "Ga", "P", "Ga", "P", "Ga", "P", "Ga", "P", "Ga", "P", "Ga", "P", "Ga", "P", "Ga", "P", "Ga", "P", "Ga", "P", "Ga", "P", "Ga", "P", "Ga", "P", "Ga", "P", "Ga", "P", "Ga", "P", "P", "P", "P", "P", "Ga", "Ga", "Ga", "Ga", "Ga", "Ga", "Ga", "Ga", "P", "P", "P", "P", "P", "P", "Ga", "Ga", "P", "P", "Ga", "Ga", "Ga", "Ga", "P", "Ga", "P", "P", "Ga", "P", "Sn", "Sn", "Sn", "Sn", "Sn", "Sn", "Sn", "Sn", "Sn", "Sn", "Sn", "Sn", "Sn", "Sn", "Sn", "Sn", "Sn", "Sn", "Sn", "Sn", "Sn", "Sn", "Sn", "Sn", "Sn", "Sn", "Sn", "Sn", "Sn", "Sn", "Sn"], "cartesian_positions_angstrom": [[-5.912, 7.634, -16.632], [-3.76, 3.679, -16.544], [2.555, 5.865, -15.959], [-8.167, 4.517, -16.607], [-2.001, 6.795, -16.681], [0.776, 3.09, -15.443], [-0.48, 5.682, -13.779], [-5.577, 6.93, -13.91], [-3.376, 5.07, -13.966], [-9.82, 7.045, -13.499], [-7.896, 5.352, -13.85], [-0.643, 0.673, -13.15], [-1.882, 7.861, -11.959], [-3.712, 3.941, -11.628], [-5.797, 8.242, -11.647], [-7.744, 9.622, -11.546], [-1.762, 2.586, -11.488], [-9.665, 8.291, -11.522], [-0.037, 4.192, -11.579], [-7.716, 4.105, -11.608], [-5.751, 6.827, -9.722], [-9.635, 6.839, -9.648], [-1.94, 6.795, -9.617], [-3.837, 5.392, -9.704], [-1.915, 1.327, -9.523], [-0.012, 5.451, -9.595], [-7.692, 10.89, -9.562], [-7.684, 5.494, -9.678], [-5.749, 8.146, -7.74], [-1.941, 8.192, -7.714], [-9.623, 8.167, -7.699], [-1.931, 2.734, -7.661], [-3.862, 4.088, -7.726], [-7.709, 4.111, -7.747], [-7.678, 9.505, -7.68], [0.005, 4.078, -7.687], [-7.703, 5.445, -5.789], [-5.773, 6.812, -5.792], [-3.855, 5.446, -5.786], [-1.93, 6.818, -5.791], [0.011, -0.007, -5.772], [-9.628, 6.809, -5.777], [-0.001, 5.452, -5.773], [-1.923, 1.355, -5.762], [-5.781, 8.175, -3.854], [-7.708, 4.088, -3.854], [-5.781, 2.725, -3.854], [-3.854, 4.088, -3.854], [1.927, 2.725, -3.854], [-7.708, 9.538, -3.854], [-1.927, 2.725, -3.854], [0.0, 4.088, -3.854], [-7.708, 5.45, -1.927], [-5.781, 6.812, -1.927], [-3.854, 5.45, -1.927], [-1.927, 6.812, -1.927], [0.0, 0.0, -1.927], [-9.634, 6.812, -1.927], [0.0, 5.45, -1.927], [-1.927, 1.362, -1.927], [-5.781, 8.175, 0.0], [-7.708, 4.088, 0.0], [-1.927, 8.175, 0.0], [-3.854, 4.088, 0.0], [1.927, 2.725, 0.0], [-7.708, 9.538, 0.0], [-1.927, 2.725, 0.0], [0.0, 4.088, 0.0], [-7.708, 5.45, 1.927], [-5.781, 6.812, 1.927], [-3.854, 5.45, 1.927], [-1.927, 6.812, 1.927], [0.0, 0.0, 1.927], [-9.634, 6.812, 1.927], [0.0, 5.45, 1.927], [-1.927, 1.362, 1.927], [-5.781, 8.175, 3.854], [-7.708, 4.088, 3.854], [-5.781, 2.725, 3.854], [-3.854, 4.088, 3.854], [1.927, 2.725, 3.854], [-7.708, 9.538, 3.854], [-1.927, 2.725, 3.854], [0.0, 4.088, 3.854], [-7.712, 5.458, 5.764], [-5.782, 6.815, 5.773], [-3.858, 5.449, 5.776], [-1.93, 6.808, 5.764], [-0.003, 0.0, 5.784], [-9.638, 6.819, 5.784], [-0.002, 5.448, 5.787], [-1.929, 1.364, 5.782], [-7.71, 4.098, 7.672], [-3.86, 4.08, 7.69], [-0.006, 4.089, 7.716], [-7.71, 9.542, 7.709], [-5.779, 8.184, 7.696], [-1.932, 8.172, 7.681], [-9.644, 8.184, 7.717], [-1.932, 2.719, 7.717], [-7.725, 5.493, 9.569], [-3.863, 5.443, 9.613], [0.008, 5.432, 9.663], [-7.713, 10.906, 9.638], [-1.925, 6.785, 9.58], [-5.781, 6.823, 9.616], [-9.656, 6.845, 9.659], [-1.928, 1.364, 9.654], [-7.711, 4.111, 11.432], [-3.868, 4.061, 11.517], [-1.964, 8.178, 11.454], [-5.767, 8.204, 11.536], [-0.017, 4.117, 11.642], [-7.707, 9.538, 11.564], [-1.93, 2.742, 11.58], [-9.63, 8.185, 11.631], [-3.85, 5.42, 13.432], [-7.591, 5.3, 13.453], [-5.761, 6.782, 13.408], [-0.096, 5.578, 13.541], [-2.054, 6.942, 13.435], [-9.553, 6.692, 13.496], [-7.706, 10.918, 13.463], [-1.935, 1.362, 13.504], [-2.891, 8.8, 15.115], [-0.28, 4.247, 15.845], [-9.636, 7.911, 15.739], [-4.074, 4.027, 15.73], [-5.437, 7.744, 15.773], [-7.481, 9.657, 15.786], [-2.147, 1.954, 16.051], [-3.331, 8.134, 19.128], [-9.335, 6.658, 18.296], [-0.505, 4.848, 18.664], [-4.634, 5.864, 17.832], [-1.598, 1.897, 19.071], [-7.579, 10.178, 18.568], [1.668, 3.461, 20.022], [-0.601, 7.462, 20.282], [-6.928, 5.651, 19.541], [-3.018, 4.733, 20.642], [-6.155, 8.561, 20.608], [-0.782, 1.194, 21.831], [-8.515, 8.449, 22.638], [-3.395, 0.929, 23.032], [-5.825, 4.456, 22.19], [-1.116, 3.878, 22.94], [-3.621, 7.385, 22.186], [-9.66, 5.588, 22.318], [-5.132, 9.924, 24.969], [-0.114, 2.668, 25.586], [-2.588, 5.83, 24.859], [1.931, 5.649, 25.555], [-4.526, 3.358, 24.662], [-6.161, 6.929, 23.687]]}}, {"contact_face": "(110)", "contact_strains_percent": [5.8, -0.1], "area_angstrom2": 84.0, "formula": "Ga52P53Sn48", "electron_barrier_eV": 1.29, "hole_barrier_eV": 0.94, "interface_energy_J_per_m2": 0.66, "rough_electron_barriers_at_the_semiconductors_upper_and_lower_faces_from_the_field_in_its_middle_eV": [1.22, 1.36], "k_mesh": [4, 2, 1], "largest_force_eV_per_angstrom": 0.054, "relaxation_settled": true, "thickest_mixed_layer_angstrom": 0.3, "contact_atoms": 48, "contact_atoms_over_3.6_angstrom_from_the_semiconductors": 36, "structure_from_the_learned_potential": {"lattice_angstrom": [[3.854, 5.45, 0.0], [-11.561, 5.45, 0.0], [-0.421, -1.186, 42.498]], "species": ["Sn", "Sn", "Sn", "Sn", "Sn", "Sn", "Sn", "Sn", "Sn", "Sn", "Sn", "Sn", "Ga", "P", "Ga", "P", "Ga", "P", "Ga", "P", "P", "P", "Ga", "Ga", "P", "P", "Ga", "Ga", "Ga", "Ga", "Ga", "Ga", "P", "P", "P", "P", "Ga", "P", "Ga", "P", "Ga", "P", "Ga", "P", "Ga", "P", "Ga", "P", "Ga", "P", "Ga", "P", "Ga", "P", "Ga", "P", "Ga", "P", "Ga", "P", "Ga", "P", "Ga", "P", "Ga", "P", "Ga", "P", "Ga", "P", "Ga", "P", "Ga", "P", "Ga", "P", "Ga", "P", "Ga", "P", "Ga", "P", "Ga", "P", "Ga", "P", "Ga", "P", "Ga", "P", "Ga", "P", "P", "P", "P", "P", "Ga", "Ga", "Ga", "Ga", "Ga", "Ga", "Ga", "P", "Ga", "P", "P", "P", "P", "Ga", "P", "Ga", "P", "P", "Ga", "Ga", "Sn", "P", "Sn", "Sn", "Sn", "Sn", "Sn", "Sn", "Sn", "Sn", "Sn", "Sn", "Sn", "Sn", "Sn", "Sn", "Sn", "Sn", "Sn", "Sn", "Sn", "Sn", "Sn", "Sn", "Sn", "Sn", "Sn", "Sn", "Sn", "Sn", "Sn", "Sn", "Sn", "Sn", "Sn", "Sn", "Sn"], "cartesian_positions_angstrom": [[-5.388, 7.23, -16.484], [-0.136, 3.815, -16.2], [-2.5, 7.566, -16.568], [-2.997, 3.156, -16.027], [3.69, 4.938, -16.045], [-8.922, 5.471, -16.099], [-3.898, 4.937, -13.876], [-1.894, 6.929, -13.852], [-5.9, 6.933, -13.746], [0.382, 5.255, -13.748], [-0.755, 0.64, -13.391], [-8.547, 6.135, -13.299], [-1.795, 2.539, -11.557], [0.083, 3.94, -11.566], [-1.976, 8.272, -11.603], [-7.741, 4.29, -11.571], [-5.768, 8.379, -11.556], [-7.777, 9.665, -11.596], [-9.504, 8.057, -11.508], [-3.749, 3.933, -11.551], [-1.926, 6.828, -9.705], [-5.762, 6.865, -9.693], [0.006, 5.42, -9.682], [-3.832, 5.459, -9.694], [-1.918, 1.315, -9.572], [-9.633, 6.798, -9.54], [-7.688, 5.498, -9.568], [-7.704, 10.872, -9.58], [-1.912, 8.159, -7.729], [-5.748, 8.169, -7.712], [-1.941, 2.74, -7.69], [-9.644, 8.195, -7.663], [-3.861, 4.104, -7.742], [-0.017, 4.1, -7.717], [-7.677, 4.084, -7.694], [-7.69, 9.51, -7.677], [-7.696, 5.452, -5.771], [-5.77, 6.812, -5.784], [-3.852, 5.446, -5.786], [-1.925, 6.812, -5.791], [0.006, 0.001, -5.772], [-9.631, 6.808, -5.765], [-0.003, 5.454, -5.778], [-1.927, 1.361, -5.779], [-5.781, 8.175, -3.854], [-7.708, 4.088, -3.854], [-5.781, 2.725, -3.854], [-3.854, 4.088, -3.854], [1.927, 2.725, -3.854], [-7.708, 9.538, -3.854], [-1.927, 2.725, -3.854], [0.0, 4.088, -3.854], [-7.708, 5.45, -1.927], [-5.781, 6.812, -1.927], [-3.854, 5.45, -1.927], [-1.927, 6.812, -1.927], [0.0, 0.0, -1.927], [-9.634, 6.812, -1.927], [0.0, 5.45, -1.927], [-1.927, 1.362, -1.927], [-5.781, 8.175, 0.0], [-7.708, 4.088, 0.0], [-1.927, 8.175, 0.0], [-3.854, 4.088, 0.0], [1.927, 2.725, 0.0], [-7.708, 9.538, 0.0], [-1.927, 2.725, 0.0], [0.0, 4.088, 0.0], [-7.708, 5.45, 1.927], [-5.781, 6.812, 1.927], [-3.854, 5.45, 1.927], [-1.927, 6.812, 1.927], [0.0, 0.0, 1.927], [-9.634, 6.812, 1.927], [0.0, 5.45, 1.927], [-1.927, 1.362, 1.927], [-5.781, 8.175, 3.854], [-7.708, 4.088, 3.854], [-5.781, 2.725, 3.854], [-3.854, 4.088, 3.854], [1.927, 2.725, 3.854], [-7.708, 9.538, 3.854], [-1.927, 2.725, 3.854], [0.0, 4.088, 3.854], [-7.711, 5.449, 5.78], [-5.785, 6.814, 5.79], [-3.859, 5.452, 5.776], [-1.932, 6.807, 5.766], [-0.005, -0.011, 5.788], [-9.637, 6.798, 5.783], [-0.0, 5.448, 5.765], [-1.93, 1.353, 5.773], [0.012, 4.05, 7.666], [-7.717, 9.519, 7.732], [-3.868, 4.087, 7.708], [-7.727, 4.098, 7.724], [-1.948, 8.194, 7.662], [-1.936, 2.729, 7.68], [-5.787, 8.167, 7.722], [-9.63, 8.135, 7.719], [-0.015, 5.436, 9.541], [-7.729, 10.912, 9.639], [-3.867, 5.458, 9.632], [-1.927, 6.784, 9.534], [-7.687, 5.422, 9.688], [-1.943, 1.353, 9.599], [-5.796, 6.815, 9.669], [-9.646, 6.797, 9.69], [-7.775, 9.503, 11.57], [-1.916, 2.775, 11.46], [-0.086, 4.209, 11.529], [-5.782, 8.171, 11.599], [-7.6, 3.929, 11.553], [-3.872, 4.059, 11.548], [-1.804, 7.976, 11.543], [-9.764, 8.198, 11.611], [-0.802, 6.07, 13.299], [-7.939, 10.3, 13.634], [-9.952, 6.637, 13.758], [-1.879, 1.376, 13.756], [-3.466, 5.135, 13.885], [-7.596, 5.092, 13.824], [-5.565, 7.062, 13.967], [-3.406, 8.944, 16.216], [-0.786, 5.696, 16.472], [-4.337, 4.102, 16.466], [-6.888, 8.084, 16.349], [-9.755, 7.351, 16.509], [2.071, 6.641, 16.636], [-9.452, 4.792, 17.936], [-3.8, 2.353, 18.709], [-8.806, 9.862, 18.478], [-6.361, 5.843, 18.2], [-3.21, 6.506, 18.023], [-0.318, 3.272, 18.111], [-5.771, 3.969, 20.474], [-11.197, 6.659, 20.244], [-4.874, 8.207, 20.079], [-2.215, 4.662, 20.274], [0.843, 5.653, 20.644], [-8.15, 7.572, 20.391], [-7.109, 9.853, 22.29], [-1.42, 6.971, 22.39], [1.21, 3.207, 22.531], [-8.022, 4.943, 22.294], [-4.35, 6.036, 22.209], [-1.786, 2.486, 22.367], [-6.965, 3.573, 24.738], [-1.313, 0.175, 24.312], [-6.76, 7.273, 23.639], [-3.882, 3.856, 24.262], [-0.526, 5.092, 24.647], [-9.648, 6.964, 25.112]]}, "structure_relaxed_in_r2scan": {"lattice_angstrom": [[3.854, 5.45, 0.0], [-11.561, 5.45, 0.0], [-0.389, -1.319, 42.633]], "species": ["Sn", "Sn", "Sn", "Sn", "Sn", "Sn", "Sn", "Sn", "Sn", "Sn", "Sn", "Sn", "Ga", "P", "Ga", "P", "Ga", "P", "Ga", "P", "P", "P", "Ga", "Ga", "P", "P", "Ga", "Ga", "Ga", "Ga", "Ga", "Ga", "P", "P", "P", "P", "Ga", "P", "Ga", "P", "Ga", "P", "Ga", "P", "Ga", "P", "Ga", "P", "Ga", "P", "Ga", "P", "Ga", "P", "Ga", "P", "Ga", "P", "Ga", "P", "Ga", "P", "Ga", "P", "Ga", "P", "Ga", "P", "Ga", "P", "Ga", "P", "Ga", "P", "Ga", "P", "Ga", "P", "Ga", "P", "Ga", "P", "Ga", "P", "Ga", "P", "Ga", "P", "Ga", "P", "Ga", "P", "P", "P", "P", "P", "Ga", "Ga", "Ga", "Ga", "Ga", "Ga", "Ga", "P", "Ga", "P", "P", "P", "P", "Ga", "P", "Ga", "P", "P", "Ga", "Ga", "Sn", "P", "Sn", "Sn", "Sn", "Sn", "Sn", "Sn", "Sn", "Sn", "Sn", "Sn", "Sn", "Sn", "Sn", "Sn", "Sn", "Sn", "Sn", "Sn", "Sn", "Sn", "Sn", "Sn", "Sn", "Sn", "Sn", "Sn", "Sn", "Sn", "Sn", "Sn", "Sn", "Sn", "Sn", "Sn", "Sn"], "cartesian_positions_angstrom": [[-5.429, 7.614, -16.404], [-0.104, 3.844, -16.231], [-2.514, 7.659, -16.582], [-2.972, 3.231, -16.08], [3.658, 5.114, -16.084], [-8.909, 5.498, -16.05], [-3.922, 4.901, -13.882], [-1.942, 6.92, -13.882], [-5.932, 6.885, -13.737], [0.336, 5.241, -13.764], [-0.8, 0.61, -13.367], [-8.586, 6.115, -13.265], [-1.79, 2.544, -11.559], [0.081, 3.94, -11.57], [-2.001, 8.252, -11.618], [-7.748, 4.277, -11.562], [-5.754, 8.344, -11.569], [-7.765, 9.652, -11.599], [-9.508, 8.057, -11.513], [-3.768, 3.898, -11.555], [-1.934, 6.813, -9.711], [-5.762, 6.855, -9.689], [0.006, 5.421, -9.69], [-3.839, 5.44, -9.708], [-1.914, 1.313, -9.579], [-9.632, 6.799, -9.538], [-7.689, 5.49, -9.573], [-7.7, 10.87, -9.589], [-1.914, 8.145, -7.74], [-5.745, 8.158, -7.717], [-1.937, 2.736, -7.7], [-9.642, 8.193, -7.668], [-3.862, 4.096, -7.745], [-0.012, 4.1, -7.718], [-7.676, 4.079, -7.695], [-7.686, 9.508, -7.683], [-7.695, 5.447, -5.778], [-5.769, 6.811, -5.78], [-3.852, 5.441, -5.793], [-1.926, 6.812, -5.789], [0.006, -0.002, -5.779], [-9.629, 6.809, -5.765], [-0.004, 5.452, -5.784], [-1.926, 1.363, -5.78], [-5.781, 8.175, -3.854], [-7.708, 4.088, -3.854], [-5.781, 2.725, -3.854], [-3.854, 4.088, -3.854], [1.927, 2.725, -3.854], [-7.708, 9.538, -3.854], [-1.927, 2.725, -3.854], [0.0, 4.088, -3.854], [-7.708, 5.45, -1.927], [-5.781, 6.812, -1.927], [-3.854, 5.45, -1.927], [-1.927, 6.812, -1.927], [0.0, 0.0, -1.927], [-9.634, 6.812, -1.927], [0.0, 5.45, -1.927], [-1.927, 1.362, -1.927], [-5.781, 8.175, 0.0], [-7.708, 4.088, 0.0], [-1.927, 8.175, 0.0], [-3.854, 4.088, 0.0], [1.927, 2.725, 0.0], [-7.708, 9.538, 0.0], [-1.927, 2.725, 0.0], [0.0, 4.088, 0.0], [-7.708, 5.45, 1.927], [-5.781, 6.812, 1.927], [-3.854, 5.45, 1.927], [-1.927, 6.812, 1.927], [0.0, 0.0, 1.927], [-9.634, 6.812, 1.927], [0.0, 5.45, 1.927], [-1.927, 1.362, 1.927], [-5.781, 8.175, 3.854], [-7.708, 4.088, 3.854], [-5.781, 2.725, 3.854], [-3.854, 4.088, 3.854], [1.927, 2.725, 3.854], [-7.708, 9.538, 3.854], [-1.927, 2.725, 3.854], [0.0, 4.088, 3.854], [-7.709, 5.456, 5.777], [-5.781, 6.824, 5.787], [-3.856, 5.458, 5.778], [-1.928, 6.818, 5.768], [-0.002, -0.005, 5.787], [-9.634, 6.81, 5.779], [0.001, 5.453, 5.765], [-1.928, 1.363, 5.773], [0.015, 4.068, 7.666], [-7.709, 9.543, 7.731], [-3.861, 4.106, 7.712], [-7.717, 4.122, 7.721], [-1.942, 8.21, 7.666], [-1.934, 2.741, 7.684], [-5.778, 8.19, 7.716], [-9.621, 8.154, 7.713], [-0.014, 5.46, 9.54], [-7.722, 10.942, 9.638], [-3.86, 5.486, 9.638], [-1.921, 6.813, 9.536], [-7.677, 5.465, 9.675], [-1.941, 1.377, 9.6], [-5.78, 6.85, 9.659], [-9.639, 6.831, 9.677], [-7.752, 9.545, 11.558], [-1.912, 2.79, 11.478], [-0.08, 4.233, 11.527], [-5.768, 8.222, 11.579], [-7.589, 3.974, 11.521], [-3.866, 4.081, 11.545], [-1.806, 8.007, 11.546], [-9.736, 8.243, 11.594], [-0.854, 6.065, 13.281], [-7.918, 10.324, 13.611], [-9.956, 6.706, 13.747], [-1.916, 1.352, 13.76], [-3.538, 5.133, 13.894], [-7.588, 5.154, 13.791], [-5.54, 7.166, 13.975], [-3.511, 8.802, 16.035], [-0.765, 5.611, 16.446], [-4.5, 4.093, 16.463], [-6.916, 8.103, 16.396], [-9.83, 7.383, 16.509], [2.085, 6.535, 16.648], [-9.353, 4.817, 17.874], [-3.855, 2.289, 18.664], [-8.804, 9.796, 18.562], [-6.36, 5.853, 18.271], [-3.186, 6.481, 17.995], [-0.432, 3.232, 18.128], [-5.76, 3.902, 20.584], [-11.175, 6.625, 20.245], [-4.856, 8.153, 20.067], [-2.263, 4.633, 20.322], [0.769, 5.599, 20.752], [-8.184, 7.462, 20.514], [-7.122, 9.828, 22.286], [-1.387, 7.001, 22.519], [1.22, 3.175, 22.576], [-7.997, 4.784, 22.471], [-4.308, 6.046, 22.243], [-1.802, 2.449, 22.311], [-6.842, 3.64, 25.002], [-1.291, 0.173, 24.34], [-6.761, 7.218, 23.637], [-3.818, 3.828, 24.344], [-0.457, 5.071, 24.822], [-9.526, 6.888, 25.286]]}}], "notes_on_the_results": {"notes": ["in 1 of its 4 cells the two crystals have mixed, so the interface isn't abrupt: the barrier there is that of the mixed layer found, and not of the contact's own crystal and face, and the interface energy includes the heat of that reaction, as far as this thin cell and short search let it go", "the search could add or remove atoms at the chemical potentials given, as if from a reservoir, and the interface energy includes what that gained; had the two crystals been their only source, with pure elements left over, the same cells would give 0.70 J/m², or less if those elements reacted in turn", "in cell 3 the thin contact has sheared, changed its structure or lost its order, as most atoms in its middle have left its crystal's sites, and the interface energy includes what that gained"]}, "run_times": ["structure search with the learned potential PET-MAD, 8 runs (142 to 192 atoms): 457 to 798 s each on 16 vCPUs (AMD EPYC, Intel Xeon).", "r²SCAN relaxation in our DFT code, 4 runs (142 to 155 atoms): 309 to 1,114 s each on 16 vCPUs (AMD EPYC, Intel Xeon).", "r²SCAN single point in our DFT code (153 atoms): 465 s on 16 vCPUs (AMD EPYC).", "r²SCAN single point in our DFT code, 3 runs (142 to 155 atoms): 127 to 189 s each on 16 vCPUs (AMD EPYC, Intel Xeon)."]}